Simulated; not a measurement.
{"formula": "ZnGaAl2", "space_group": "P4/mmm", "property": "relaxed structure and formation energy", "method": {"name": "r²SCAN", "program": "dft", "known_error": "On alloys and other crystals with few anions or none in our tests, it missed measured formation enthalpies by 0.05 eV per atom and volumes by 1.5% on average. Its competing phases and elements may have used any of our builds. Put on one zero, their energies agreed within 0.13 meV per atom in nine of ten, but about one magnetic run in fifty ended in another state."}, "notes": ["A learned potential took the relaxation's first steps, and DFT finished it. No distortion of lower symmetry was looked for, except any that an order of spins or orbitals brings, so the crystal may be unstable against one.", "The hull is built from a list of measured and predicted phases of these elements, in the same method. Most of those were relaxed by a learned potential and then loosely by DFT, which in a few left the potential's cell as it was.", "The states at the Fermi level are averaged over about 0.1 eV.", "The formation energy is relative to hcp Zn, α-Ga and fcc Al.", "Our list of phases has no other structure of this formula, so none was compared."], "values": {"formation_energy_eV_per_atom": 0.076, "energy_above_hull_meV_per_atom": 76, "cohesive_energy_eV_per_atom": 2.8, "band_gap_eV": 0.0, "states_at_fermi_level_per_eV_per_atom": 0.33, "unenhanced_sommerfeld_coefficient_mJ_per_K2_per_mol_of_atoms": 0.77, "density_g_per_cm3": 4.96, "volume_Å3_per_atom": 15.83, "magnetic_order": "none", "dimensions_of_bonding": 3, "is_polar": false, "nearest_neighbours_Å": {"Ga–Al": 2.81, "Zn–Al": 2.81}, "neighbours": {"Zn": "8 Al at 2.81 Å and 4 Ga at 2.84 Å [cuboctahedron]", "Ga": "8 Al at 2.81 Å and 4 Zn at 2.84 Å [cuboctahedron]", "Al": "4 Zn at 2.81 Å, 4 Ga at 2.81 Å and 4 Al at 2.84 Å [cuboctahedron]"}, "shortest_distances_of_other_pairs_Å": {"Zn–Zn": 3.92, "Ga–Ga": 3.92}, "lowest_mixture_of_other_formulas": [{"formula": "Al", "share_of_atoms": 0.5}, {"formula": "Ga", "share_of_atoms": 0.25}, {"formula": "Zn", "share_of_atoms": 0.25}], "energy_above_that_mixture_meV_per_atom": 76}, "structure": {"cell": {"a": 4.017, "c": 3.924}, "sites": [["Zn", "1a", 0, 0, 0], ["Ga", "1c", 0.5, 0.5, 0], ["Al", "2e", 0, 0.5, 0.5]], "relaxed_in": "r²SCAN", "before_relaxation": {"source": "a calculated one from the Alexandria database", "space_group": "P4/mmm", "cell": {"a": 4.071, "c": 4.017}, "sites": [["Zn", "1a", 0, 0, 0], ["Ga", "1c", 0.5, 0.5, 0], ["Al", "2e", 0, 0.5, 0.5]]}}, "notes_on_the_results": {"notes": ["No moments survive from a start with parallel spins."]}, "run_times": {"relaxation_and_ground_state": ["The learned potential PET-MAD, first guess at the structure, which DFT may not use (4 atoms): 11 s on 4 vCPUs (AMD EPYC).", "r²SCAN single point, 3 runs (4 atoms): from 6 s (490 k-points, light settings) to 7 s (490 k-points, spin-polarised, light settings) on 4 vCPUs (Intel Xeon), summing to 20 s.", "r²SCAN relaxation (4 atoms, 588 k-points, 4 steps): 10 s on 4 vCPUs (Intel Xeon).", "r²SCAN relaxation (4 atoms, 3,380 k-points, 5 steps): 8 s on 16 vCPUs (Intel Xeon).", "r²SCAN single point with band energies (4 atoms, 686 k-points, bands at 307 k-points): 11 s on 4 vCPUs (Intel Xeon).", "Together these used 5.6 vCPU-minutes."]}}